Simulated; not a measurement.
{"series": "on bare InAs(110): TiL₄ dissociates at its bond to L", "what_changes": "the ligand L", "about": "These values are gathered from the members' own records, and the series may have further members that aren't given here. A pair of members is compared in the methods that have both. The methods disagree on it if two put it in opposite orders, each by more than any stated margin, and it's otherwise too close to tell if one is within that margin. Signs are counted likewise. A percentage is null where the mean size is within the margin. Agreement between methods doesn't show that they're right.", "quantities": [{"quantity": "the adsorption energy, in eV", "methods_and_checks": ["Plane-wave PAW DFT on slabs in the DFT code, with no zero-point terms. A learned potential proposed the structures, r²SCAN+rVV10 converged them, and any other method is a single point on those. This sort of step missed our check against measurements. Against 2 measured activation energies of water's and methanol's sticking on Si(001), with zero-point terms added, r²SCAN+rVV10 was off by 0.45 eV on average (123% of their mean size), and too low in each. On the same structures the error was 0.27 eV (74%) in HSE06-D3(BJ), 0.33 eV (92%) in rev-vdW-DF2, 0.15 eV (40%) in RPBE. An apparent activation energy of sticking is only a rough measure of the saddle's energy from the gas. No precursor was checked. RPBE has no dispersion term, so can put a state that dispersion binds, as it does a large adsorbed molecule, far too high. The methods' agreement is therefore also counted without it."], "members": [{"member": "Cl", "r²SCAN+rVV10": -1.04, "HSE06-D3(BJ)": -1.31, "rev-vdW-DF2": -0.8, "RPBE": 0.29}, {"member": "NMe₂", "note": "Its own record lists a doubt. Its path starts with one bond already parted, for which no saddle was located.", "r²SCAN+rVV10": -1.33, "HSE06-D3(BJ)": -1.51, "rev-vdW-DF2": -1.0, "RPBE": 0.6, "ωB97M-V": -1.47}], "agreement": {"margin": 0.03, "all methods but RPBE": {"on_each_member's_sign": {"agree": 2, "disagree": 0}, "on_each_pair's_order": {"agree": 1, "disagree": 0}}, "all methods": {"on_each_member's_sign": {"agree": 0, "disagree": 2}, "on_each_pair's_order": {"agree": 0, "disagree": 1}}, "HSE06-D3(BJ) against r²SCAN+rVV10": {"on_each_member's_sign": {"agree": 2, "disagree": 0}, "on_each_pair's_order": {"agree": 1, "disagree": 0}, "mean_difference": -0.225, "mean_absolute_difference_as_percent_of_the_mean_size": 19.0, "mean_absolute_difference_in_changes_between_members_as_percent_of_their_mean_size": 31.0}, "rev-vdW-DF2 against r²SCAN+rVV10": {"on_each_member's_sign": {"agree": 2, "disagree": 0}, "on_each_pair's_order": {"agree": 1, "disagree": 0}, "mean_difference": 0.285, "mean_absolute_difference_as_percent_of_the_mean_size": 24.1, "mean_absolute_difference_in_changes_between_members_as_percent_of_their_mean_size": 31.0}, "RPBE against r²SCAN+rVV10": {"on_each_member's_sign": {"agree": 0, "disagree": 2}, "on_each_pair's_order": {"agree": 0, "disagree": 1}, "mean_difference": 1.63, "mean_absolute_difference_as_percent_of_the_mean_size": 137.6, "mean_absolute_difference_in_changes_between_members_as_percent_of_their_mean_size": 206.9}}}, {"quantity": "the reaction energy, in eV", "methods_and_checks": ["Plane-wave PAW DFT on slabs in the DFT code, with no zero-point terms. A learned potential proposed the structures, r²SCAN+rVV10 converged them, and any other method is a single point on those. This sort of step missed our check against measurements. Against 2 measured activation energies of water's and methanol's sticking on Si(001), with zero-point terms added, r²SCAN+rVV10 was off by 0.45 eV on average (123% of their mean size), and too low in each. On the same structures the error was 0.27 eV (74%) in HSE06-D3(BJ), 0.33 eV (92%) in rev-vdW-DF2, 0.15 eV (40%) in RPBE. An apparent activation energy of sticking is only a rough measure of the saddle's energy from the gas. No precursor was checked. RPBE has no dispersion term, so can put a state that dispersion binds, as it does a large adsorbed molecule, far too high. The methods' agreement is therefore also counted without it."], "members": [{"member": "Cl", "r²SCAN+rVV10": -1.08, "HSE06-D3(BJ)": -1.41, "rev-vdW-DF2": -0.84, "RPBE": 0.21}, {"member": "NMe₂", "note": "Its own record lists a doubt.", "r²SCAN+rVV10": -0.93, "HSE06-D3(BJ)": -1.22, "rev-vdW-DF2": -0.58, "RPBE": 1.12, "ωB97M-V": -1.03}], "agreement": {"margin": 0.03, "all methods but RPBE": {"on_each_member's_sign": {"agree": 2, "disagree": 0}, "on_each_pair's_order": {"agree": 1, "disagree": 0}}, "all methods": {"on_each_member's_sign": {"agree": 0, "disagree": 2}, "on_each_pair's_order": {"agree": 1, "disagree": 0}}, "HSE06-D3(BJ) against r²SCAN+rVV10": {"on_each_member's_sign": {"agree": 2, "disagree": 0}, "on_each_pair's_order": {"agree": 1, "disagree": 0}, "mean_difference": -0.31, "mean_absolute_difference_as_percent_of_the_mean_size": 30.8, "mean_absolute_difference_in_changes_between_members_as_percent_of_their_mean_size": 26.7}, "rev-vdW-DF2 against r²SCAN+rVV10": {"on_each_member's_sign": {"agree": 2, "disagree": 0}, "on_each_pair's_order": {"agree": 1, "disagree": 0}, "mean_difference": 0.295, "mean_absolute_difference_as_percent_of_the_mean_size": 29.4, "mean_absolute_difference_in_changes_between_members_as_percent_of_their_mean_size": 73.3}, "RPBE against r²SCAN+rVV10": {"on_each_member's_sign": {"agree": 0, "disagree": 2}, "on_each_pair's_order": {"agree": 1, "disagree": 0}, "mean_difference": 1.67, "mean_absolute_difference_as_percent_of_the_mean_size": 166.2, "mean_absolute_difference_in_changes_between_members_as_percent_of_their_mean_size": 506.7}}}]}